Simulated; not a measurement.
{"formula": "Zr2InC", "space_group": "P6_3/mmc", "property": "electric field gradients and quadrupole couplings", "method": {"name": "r²SCAN", "program": "dft", "known_error": "In our tests on 74 crystals, 83 quadrupole couplings of various elements lay typically 10% from the measured ones, and within 25% four times in five, though small ones can be far off."}, "notes": ["The gradients are for atoms at rest. Vzz is the tensor's principal value of largest size. A coupling is the size of eQVzz/h, for the isotope's tabulated quadrupole moment Q (Stone, IAEA, INDC(NDS)-0833, 2021).", "Spin–orbit coupling is left out, which can move the gradients at and beside In. In our tests it moved some heavy elements' by next to nothing, and Bi's in Bi₂Se₃ by over half."], "caution": "Some of these results are doubtful; see the notes after them.", "structure": {"cell": {"a": 3.363, "c": 15.028}, "sites": [["Zr", "4f", "1/3", "2/3", 0.5824], ["In", "2c", "1/3", "2/3", 0.25], ["C", "2a", 0, 0, 0]], "relaxed_in": "r²SCAN", "starting_structure": "a calculated one from the Materials Project"}, "values": {"sites": {"Zr": {"Vzz_1e21_V_per_m2": 4.67, "asymmetry": 0.0, "isotope": "91Zr", "quadrupole_coupling_size_MHz": 19.9, "highest_NQR_line_MHz": 5.96}, "In": {"Vzz_1e21_V_per_m2": -27.1, "asymmetry": 0.0, "Vzz_axis": "along c", "isotope": "115In", "quadrupole_coupling_size_MHz": 506, "highest_NQR_line_MHz": 84.4}, "C": {"Vzz_1e21_V_per_m2": 0.19, "asymmetry": 0.0}}}, "ground_state": {"method": "r²SCAN", "program": "dft", "energy_above_hull_meV_per_atom": 0, "magnetic_order": "none"}, "notes_on_the_results": {"notes": ["By Löwdin's projections, In's p orbital along the axis of Vzz holds 1.08 electrons, and the two across it 0.63 each on average. These counts move charge from anions to cations, so they compare only between sites with like neighbours, and to about 0.03 electron. They can explain a change of tens of percent in a gradient, but no smaller one.", "At Zr and C, a coarser mesh of k-points may change the gradient by up to a quarter, or by 0.04 × 10²¹ V/m² where it is small."]}, "run_times": {"this_property": ["r²SCAN single point with electric field gradients (8 atoms, 3,456 k-points): 5 s on 16 vCPUs (AMD EPYC).", "r²SCAN single point with electric field gradients (8 atoms, 1,805 k-points): 7 s on 4 vCPUs (AMD EPYC).", "r²SCAN single point (8 atoms, 900 k-points): 8 s on 4 vCPUs (AMD EPYC).", "Together these used 2.3 vCPU-minutes."]}}